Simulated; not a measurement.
{"formula": "SrLa5Se8", "space_group": "I-4", "property": "orbital make-up of the electronic states", "method": {"name": "r²SCAN+rVV10, with Löwdin's projections of the states", "program": "our DFT code", "known_error": "In our tests on 61 crystals, our DFT code and VASP agreed within 0.05 eV on a centre and 1 point on a share nine times in ten, but another choice of orbitals often changes a share by 10 to 60% of itself, and typically moves a centre by 0.1 eV, or by 0.3 for an early metal's d and 0.7 for a metal's p."}, "notes": ["Our DFT code projects the states on free atoms' orbitals, made orthogonal by Löwdin's method, and our own script averages over energy, so counts and shares are approximate.", "A shell's centre is the mean energy of the middle 80% of its filled states, over all its element's atoms, and its marks are the means around their 10% and 90% points. Its count includes its share of the bonds, so a formally empty shell has one too.", "Energies are from the Fermi level, and states are counted down to −12 eV, or −17 for La 5d and Se 4p. A shell may have gaps between its marks, so its centre is a mean and needn't be a level. Weight in a distant band can pull a mark far out, and the centre too.", "Densities of states are of both spins, and are converged to about 5%, except beside narrow peaks and in dips. Those at the Fermi level are averaged over about 0.1 eV, so beside a steep edge they take in its tail.", "The rest of the states lies in shells that aren't named, such as most elements' outer s, or in no orbital, as between the atoms. Most metals' empty p shells aren't projected on, so their neighbours' counts and shares take in part of that weight.", "The empty d shell of Sr is projected on for the shares, and not for the counts.", "The d shells of Sr and La are wide enough to take in part of the neighbours' states, so their weight in the filled states and at the Fermi level can be too high.", "The f shell of La is empty in the free atom, so its count is mixed in from other states, and its weight in the filled states and at the Fermi level depends much on the projection.", "These states are calculated without spin–orbit coupling, which would split Se 4p."], "structure": {"cell": {"a": 9.095, "c": 9.073}, "sites": [["Sr", "2a", 0, 0, 0], ["La", "2c", 0, 0.5, 0.25], ["La", "8g", 0.1274, 0.2499, 0.6285], ["Se", "8g", 0.0741, 0.3273, 0.9507], ["Se", "8g", 0.0756, 0.1768, 0.3055]], "relaxed_in": "r²SCAN+rVV10", "starting_structure": "a calculated one from the Alexandria database"}, "values": {"filled_shells": {"La 5d": {"electrons_per_atom": 1.8, "centre_eV": null, "lower_mark_eV": null, "upper_mark_eV": -2.0}, "La 4f": {"electrons_per_atom": 0.2, "centre_eV": -3.16, "lower_mark_eV": -5.0, "upper_mark_eV": -0.1}, "Se 4p": {"electrons_per_atom": 4.6, "centre_eV": -4.24, "lower_mark_eV": -5.6, "upper_mark_eV": -2.9}}, "states_at_the_fermi_level_per_eV_per_atom": 0.6, "mean_states_per_eV_per_atom_in_ranges_from_the_fermi_level": {"−1.5 to 0 eV": 0.049, "−0.3 to 0 eV": 0.24, "0 to 0.3 eV": 1.03, "0 to 1.5 eV": 3.51}, "shares_at_the_fermi_level_percent": {"La 5d": 63, "La 4f": 22, "Se 4p": 6, "Sr 4d": 3, "the rest": 6}, "states_at_the_fermi_level_per_eV_per_atom_of_its_element": {"Sr 4d": 0.22, "La 5d": 1.07, "La 4f": 0.37, "Se 4p": 0.067}}, "ground_state": {"method": "r²SCAN+rVV10", "program": "our DFT code", "energy_above_hull_meV_per_atom": 5, "magnetic_order": "none"}, "notes_on_the_results": {"notes": ["Part of La 5d lies far down, among the s bands, which pull its lower mark down to −11.9 eV, and can pull its centre too, which comes out at −4.88 eV, so neither is given as a value.", "Within 1.5 eV of the Fermi level the density of states, per eV and atom and averaged over about 0.1 eV, is highest (11.59) at +1.20 eV. It stays above half of that from +1.02 to +1.38 eV. Unaveraged, it is under 0.002, as in a gap or a very light band, from about −2.48 to −0.38 eV.", "The remaining notes are on the crystal's structure and ground state.", "The ground state's Fermi level lies about 0.4 eV above a gap of about 2.1 eV, with 1 electron between them for every 14 atoms."]}, "run_times": {"this_property": ["Our DFT code, r²SCAN+rVV10 single point with density of states, 2 runs (14 atoms, 6×6×6 k-mesh, 10×10×10 k-mesh for the density of states): 87 to 93 s each on 16 vCPUs (AMD EPYC).", "Of these, the runs added for the analysis of the shells (methods run: r²SCAN+rVV10) used 23 vCPU-minutes.", "Of these, the runs added for the analysis of the Fermi level (methods run: r²SCAN+rVV10) used 25 vCPU-minutes.", "A calculation may also rest on runs that weren't added for it."]}}